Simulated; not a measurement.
{"formula": "AgGe2SiP4", "space_group": "Fmm2", "property": "optical response and colour of a metal", "method": {"name": "r²SCAN", "program": "dft", "known_error": "In our tests on 21 metals, its reflectance near 633 nm missed the measured one by 4 percentage points in the median, but by 19 to 28 in copper, TiN and AuAl₂, and in an earlier test by 38 in VN."}, "notes": ["The spectrum is that of independent particles, without local fields or spin–orbit coupling. The free electrons' damping isn't calculated, but taken as 0.1 eV. The transitions between bands are smeared by 0.1 eV, and their lifetimes, which would smooth peaks and dips, are left out.", "A reflectance is a flat surface's at normal incidence, and the colour is that of its mirror reflection in daylight. They and ε are means over polarisations. The film is free-standing and has that mean ε, and the sunlight is AM1.5G. The sphere is far smaller than the wavelength, and a value for a range is a mean over photon energy. The dip is the lowest clear local minimum from 390 to 750 nm, and its place is only rough.", "The lowest plasmon is taken as the first energy at which ε₁ rises through zero with an ε₂ under 2, or under 5 if that zero is sharp. The strongest peak of energy loss can lie far higher. Over 8 eV ε₁ often grazes zero, so the plasmon can be many eV wide, and another zero could have counted. Its energy hasn't been tested against measurement."], "caution": "Some of these results are doubtful; see the notes after them.", "values": {"unscreened_plasma_energy_of_free_electrons_eV": 3.49, "least_unscreened_plasma_energy_over_polarisations_eV": 1.45, "polarisation_of_plasmon_and_onset": "along b", "lowest_plasmon_eV": 17.34, "interband_onset_eV": null, "reflectance_percent": {"450 nm": 39, "550 nm": 36, "633 nm": 36, "650 nm": 36}, "permittivity_at_633_nm": {"ε1": 11, "ε2": 8.1}, "dip_in_reflectance": {"wavelength_nm": 650, "reflectance_percent": 36}, "interband_ε2": {"0.5 eV": 1.5, "0.75 eV": 2.9, "1 eV": 2.8, "1.25 eV": 3.7, "1.5 eV": 7.1, "2 eV": 8.4, "3 eV": 12, "5 eV": 13}, "colour_CIELAB": {"L*": 67, "a*": 1, "b*": -2, "C*": 3}, "sunlight_absorbed_by_an_opaque_piece_percent": 60, "daylight_through_a_10_nm_film_percent": 41, "width_of_hyperbolic_range_eV": 0.71, "absorption_of_a_small_sphere_in_water_um2_per_um3": {"400 to 700 nm": 8.3, "700 to 1350 nm": 5.0}, "mean_interband_ε2_from_800_to_2500_nm": 3.5}, "structure": {"cell": {"a": 7.684, "b": 8.31, "c": 10.187}, "sites": [["Ag", "4a", 0, 0, 0], ["Ge", "8b", 0.25, 0.25, 0.2489], ["Si", "4a", 0, 0, 0.5066], ["P", "8c", 0, 0.2334, 0.3888], ["P", "8d", 0.2368, 0, 0.636]], "relaxed_in": "r²SCAN", "starting_structure": "a calculated one from the Alexandria database"}, "ground_state": {"method": "r²SCAN", "program": "dft", "energy_above_hull_meV_per_atom": 72, "magnetic_order": "none"}, "notes_on_the_results": {"notes": ["The free electrons' plasma energy is 3.49 eV (1.6 along a, 5.6 along b and 1.4 along c). The plasmon is given for light polarised along b, where the crystal conducts best. That polarisation's ε₁ first rises through zero at 1.34 eV, but with an ε₂ of 8.6 that is too damped to count as a plasmon. The lowest zero that is sharp, or has little loss, is the plasmon at 17.34 eV.", "Up to 8 eV, the mean ε₂ of the transitions between bands has a local peak of 17 at 4.1 eV. For light polarised along b, the ε₂ of the transitions between bands is already over 1 at 0.3 eV, the lowest energy that is looked at, so no onset is given. A clear window, in which it stays under 1 just above the plasmon, is looked for only where the plasmon lies under 5 eV.", "At 633 nm, depending on the polarisation, it reflects 37% along a, 33% along b and 38% along c, a contrast of 4 points by the unrounded values.", "Between 0.5 and 5 eV, a small sphere of it in water absorbs with its most prominent peak at 1.24 eV, where its cross-section for each volume is 6.4 μm² per μm³ and ε is −3.3 + 7.7i for the polarisation that absorbs most. By 5 eV that cross-section has risen further, to 39. The sphere's plasmon needs ε₁ near −3.5 and a small ε₂.", "From 0.43 eV to 1.14 eV the crystal is hyperbolic: ε₁ is negative for one polarisation and positive for another, and in both larger in size than ε₂. The loss matters least at 0.62 eV, where ε is 6.8 + 1.7i along a, −62 + 16i along b and 9.8 + 2.9i along c. Its lower end is set by the positive ε₁, and just beyond it ε is 3.5 + 3.7i along c. Its upper end is set by the negative ε₁, and just beyond it ε is −7.1 + 7.5i along b.", "Its free electrons move almost only along one direction. Such a metal often opens a gap by a Peierls distortion, which needs a larger cell or less symmetry than the relaxation allows."]}, "run_times": {"this_property": ["r²SCAN single point with independent-particle optics (8 atoms, 432 k-points, 84 bands, k·p interpolation between the k-points): 62 s on 4 vCPUs (AMD EPYC)."]}}